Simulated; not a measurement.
{"formula": "MgSb2O6", "space_group": "P4_2/mnm", "property": "relaxed structure and formation energy", "method": {"name": "r²SCAN", "program": "dft", "known_error": "On oxides and halides in our tests, it missed measured formation enthalpies by 0.07 eV per atom and volumes by 1% on average. Its competing phases and elements may have used any of our builds. Put on one zero, their energies agreed within 0.13 meV per atom in nine of ten, but about one magnetic run in fifty ended in another state."}, "notes": ["A learned potential took the relaxation's first steps, and DFT finished it. No distortion of lower symmetry was looked for, except any that an order of spins or orbitals brings, so the crystal may be unstable against one.", "The values with spin–orbit coupling rest on a further run, with no atom moved. All the others leave it out.", "The hull is built from a list of measured and predicted phases of these elements, in the same method. Most of those were relaxed by a learned potential and then loosely by DFT, which in a few left the potential's cell as it was.", "A label such as O1 counts that element's sites, in the structure's order.", "The formation energy is relative to hcp Mg, rhombohedral Sb and O₂ molecules.", "The gap in r²SCAN is typically 20 to 30% too narrow, by our tests."], "structure": {"cell": {"a": 4.668, "c": 9.264}, "sites": [["Mg", "2a", 0, 0, 0], ["Sb", "4e", 0, 0, 0.3323], ["O", "4f", 0.3101, 0.3101, 0], ["O", "8j", 0.3016, 0.3016, 0.328]], "relaxed_in": "r²SCAN", "before_relaxation": {"source": "a measured one from the Crystallography Open Database", "space_group": "P4_2/mnm", "cell": {"a": 4.63, "c": 9.21}, "sites": [["Mg", "2a", 0, 0, 0], ["Sb", "4e", 0, 0, 0.33], ["O", "4f", 0.306, 0.306, 0], ["O", "8j", 0.303, 0.303, 0.328]]}}, "values": {"formation_energy_eV_per_atom": -1.954, "energy_above_hull_meV_per_atom": 0, "cohesive_energy_eV_per_atom": 4.6, "band_gap_eV": 2.11, "gap_is_direct": true, "least_direct_gap_eV": 2.11, "density_g_per_cm3": 5.99, "volume_Å3_per_atom": 11.21, "magnetic_order": "none", "formation_energy_with_spin_orbit_eV_per_atom": -1.945, "band_gap_with_spin_orbit_eV": 2.12, "least_direct_gap_with_spin_orbit_eV": 2.12, "dimensions_of_bonding": 3, "is_polar": false, "nearest_neighbours_Å": {"Sb–O": 1.98, "Mg–O": 2.05}, "neighbours": {"Mg": "6 O (2 at 2.05 and 4 at 2.06 Å) [MgO₆ octahedron, angles 79 to 101°]", "Sb": "6 O (2 at 1.98, 2 at 1.99 and 2 at 2.00 Å) [SbO₆ octahedron, angles 78 to 100°]", "O1": "2 Sb at 2.00 Å and 1 Mg at 2.05 Å", "O2": "2 Sb at 1.98 and 1.99 Å and 1 Mg at 2.06 Å"}, "shortest_distances_of_other_pairs_Å": {"Mg–Sb": 3.08, "Sb–Sb": 3.11}, "lowest_mixture_of_other_formulas": [{"formula": "Sb2O5", "space_group": "C2/c", "share_of_atoms": 0.583, "formation_energy_eV_per_atom": -1.415}, {"formula": "Mg4Sb2O9", "space_group": "P-3c1", "share_of_atoms": 0.417, "formation_energy_eV_per_atom": -2.375, "structure_is_from": "Alexandria"}], "energy_above_that_mixture_meV_per_atom": -139}, "measured": ["Measured at an unlisted temperature: a = 4.630 Å and c = 9.210 Å (Arkiv for Kemi, Mineralogi och Geologi 15B4 1, 1942; COD 9015308). Cells that old were often given in kX units, and so may be 0.2% too short. The relaxed volume is 2.2% larger. In the measured cell, the relaxed fractional coordinates put every atom within 0.03 Å of its measured place.", "The measured enthalpy of formation is −1.996 eV per atom, at 298 K, from the Gibbs energy and entropy, taken here to be of the form with space group P4_2/mnm (assessed by Majzlan et al., European Journal of Mineralogy, 2021).", "The measured optical gap is 4.05 eV, the middle of three measurements from 3.86 to 4.3 eV, at an unstated temperature, taken here to be of the form with space group P4_2/mnm (quoted by Claes et al., Chemistry of Materials, 2026).", "A measured enthalpy of formation is usually for about 298 K, and from the elements in their standard states. It includes zero-point motion and the heat that the compound and its elements take up from 0 K, which a calculated formation energy leaves out.", "Measured: band gap 4.05 eV (powder, UV-vis diffuse reflectance).", "Measured: density 5.99 g/cm³ (byströmite, calculated from X-ray cell).", "Measured: density 5.7 g/cm³ (bystromite, natural mineral).", "Measured: formation enthalpy -1733 kJ/mol (at 298 K, from the Gibbs energy and entropy).", "Measured: formation enthalpy -1743 kJ/mol (bystromite (tetragonal), powder, 298.15 K, high-temperature oxide melt solution calorimetry).", "Measured: optical gap 4.3 eV (powder, optical).", "Measured: volume 10.97 Å³/atom (diffraction)."], "notes_on_the_results": {"notes": ["Through its 6 O, Mg shares edges with 2 Sb, and corners with 8 Sb. Through its 6 O, Sb shares edges with 1 Mg and 1 Sb, and corners with 4 Mg and 4 Sb (Sb–O–Sb 133°).", "Learned potentials relaxed some other structures of this formula and put them higher, and DFT didn't calculate them. The nearest are in space groups P-31m and Pmn2_1, and are estimated to lie about 70 and 150 meV per atom higher.", "The relaxed crystal is itself among the listed phases, one from the Materials Project, and the Materials Project or the COD lists a sample in its space group.", "No moments survive from a start with parallel spins.", "The band gap is direct, at Γ."]}, "run_times": {"relaxation_and_ground_state": ["r²SCAN single point, 3 runs (18 atoms): from 4 s (36 k-points) to 17 s (192 k-points) on 4 vCPUs (AMD EPYC), summing to 37 s.", "r²SCAN relaxation (18 atoms, 75 k-points, 5 steps): 6 s on 4 vCPUs (AMD EPYC).", "r²SCAN single point with band energies (18 atoms, 75 k-points, bands at 58 k-points): 7 s on 16 vCPUs (AMD EPYC).", "r²SCAN single point with band energies (18 atoms, 75 k-points, bands at 3 k-points): 4 s on 4 vCPUs (AMD EPYC).", "r²SCAN+SOC single point with band energies (18 atoms, 36 k-points, bands at 9 k-points): 11 s on 16 vCPUs (AMD EPYC).", "Together these used 7.9 vCPU-minutes."]}}